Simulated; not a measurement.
{"formula": "Fr2RbPbF6", "space_group": "Fm-3m", "property": "relaxed structure and formation energy", "method": {"name": "r²SCAN", "program": "dft", "known_error": "On oxides and halides in our tests, it missed measured formation enthalpies by 0.07 eV per atom and volumes by 1% on average."}, "notes": ["A learned potential took the relaxation's first steps, and DFT finished it. No distortion of lower symmetry was looked for, except any that an order of spins or orbitals brings, so the crystal may be unstable against one.", "The values with spin–orbit coupling rest on a further run, with no atom moved and the spins started along c. All the others leave it out. In our tests on four compounds of Pb, formation energies lay 0.12 eV per atom below measured enthalpies on average without the coupling, and 0.03 below with it.", "The hull is built from a list of measured and predicted phases of these elements, in the same method. Most of those were relaxed by a learned potential and then loosely by DFT, which in a few left the potential's cell as it was.", "The formation energy is relative to bcc Fr (a calculated form, as the solid has never been made), bcc Rb, fcc Pb and F₂ molecules.", "Our list of phases has no other structure of this formula, so none was compared.", "Nearly all the compounds of Fr from which the hull is built are copies of like elements' compounds, so a missing competing phase is likelier than usual.", "Francium has no stable isotope, so this crystal is radioactive.", "Its gap is called direct or indirect in the zone of the magnetic cell, which is twice as large as the crystal's primitive cell and folds its bands.", "r²SCAN can choose the wrong magnetic order, or give one to a crystal that really has none."], "caution": "Some of these results are doubtful; see the notes after them.", "structure": {"cell": {"a": 9.797}, "sites": [["Fr", "8c", 0.25, 0.25, 0.25], ["Rb", "4a", 0, 0, 0], ["Pb", "4b", 0.5, 0.5, 0.5], ["F", "24e", 0.2718, 0, 0]], "relaxed_in": "r²SCAN", "before_relaxation": {"source": "a guess, made by putting other elements into another crystal's structure, with its cell estimated from like compounds, by learned potentials and a fit to DFT's volumes", "space_group": "Fm-3m", "cell": {"a": 9.902}, "sites": [["Fr", "8c", 0.25, 0.25, 0.25], ["Rb", "4a", 0, 0, 0], ["Pb", "4b", 0.5, 0.5, 0.5], ["F", "24e", 0.271, 0, 0]]}}, "values": {"formation_energy_eV_per_atom": -2.668, "energy_above_hull_meV_per_atom": 30, "band_gap_eV": 0.56, "gap_is_direct": false, "least_direct_gap_eV": 0.66, "density_g_per_cm3": 6.02, "volume_Å3_per_atom": 23.51, "magnetic_order": "antiferromagnetic", "kind_of_order_is_decided_in_this_method": false, "net_moment_μB_per_formula_unit": 0.0, "formation_energy_with_spin_orbit_eV_per_atom": -2.635, "band_gap_with_spin_orbit_eV": 0.56, "dimensions_of_bonding": 3, "is_polar": false, "nearest_neighbours_Å": {"Pb–F": 2.24, "Rb–F": 2.66, "Fr–F": 3.47}, "neighbours": {"Fr": "12 F at 3.47 Å [FrF₁₂ cuboctahedron]", "Rb": "6 F at 2.66 Å [RbF₆ octahedron]", "Pb": "6 F at 2.24 Å [PbF₆ octahedron]", "F": "1 Pb at 2.24 Å, 1 Rb at 2.66 Å and 4 Fr at 3.47 Å"}, "lowest_mixture_of_other_formulas": [{"formula": "Fr2PbF6", "space_group": "P-3m1", "share_of_atoms": 0.45, "formation_energy_eV_per_atom": -2.618, "structure_is_by_analogy": true}, {"formula": "FrPbF3", "space_group": "R3c", "share_of_atoms": 0.25, "formation_energy_eV_per_atom": -2.677, "structure_is_by_analogy": true}, {"formula": "RbF", "space_group": "Fm-3m", "share_of_atoms": 0.2, "formation_energy_eV_per_atom": -2.87, "structure_is_from": "the Materials Project"}, {"formula": "FrF", "space_group": "Fm-3m", "share_of_atoms": 0.1, "formation_energy_eV_per_atom": -2.761, "structure_is_by_analogy": true}], "energy_above_that_mixture_meV_per_atom": 30}, "notes_on_the_results": {"notes": ["The relaxed crystal is itself among the listed phases, one built by analogy with a form of Cs₂RbPbF₆.", "The magnetic order is undecided, since the lowest states are too close to rank with confidence.", "The gap depends on the order: in r²SCAN and on the same k-points, another state, with a net moment of 1.0 μB per formula unit, has a gap that is 0.35 eV narrower.", "Spin–orbit coupling changes the gap by at most a third, and on average narrows the direct gaps by under a third of the least one, so the bands are taken not to be inverted by it.", "Where a spin is spread over several atoms, as here, the gap in r²SCAN was typically about half of HSE06's in our tests.", "By the formula's charges, its Pb has a partly filled s shell, so in the real crystal those ions may split into two valences, and have no moments. In our tests the lowest forms of BaBiO₃, SrBiO₃ and BiO₂ had two Bi sites and no moments."]}, "run_times": {"relaxation_and_ground_state": ["The learned potential PET-MAD, first guess at the structure, which DFT may not use (10 atoms): 8 s on 4 vCPUs (AMD EPYC).", "r²SCAN single point, 6 runs: from 10 s (10 atoms, 4×4×4 k-mesh, light settings) to 65 s (20 atoms, 32 k-points, spin-polarised, light settings) on 4 vCPUs (Intel Xeon), summing to 3.4 min.", "r²SCAN single point (20 atoms, 108 k-points, spin-polarised): 11 s on 16 vCPUs (AMD EPYC).", "r²SCAN relaxation (10 atoms, 5×5×5 k-mesh, spin-polarised, 4 steps): 12 s on 16 vCPUs (AMD EPYC).", "r²SCAN single point with band energies, 3 runs (20 atoms, spin-polarised): from 20 s (32 k-points, bands at 11 k-points) to 53 s (108 k-points, bands at 37 k-points) on 16 vCPUs (Intel Xeon), summing to 2.0 min.", "r²SCAN+SOC single point with band energies, 2 runs (20 atoms, 32 k-points): 5.0 min (bands at 11 k-points) and 44 min (with a search for the band edges over many further k-points) on 16 vCPUs (Intel Xeon).", "Together these used 14 vCPU-hours."]}}